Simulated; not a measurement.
{"formula": "Nb2Cr3Mn", "space_group": "P6_3/mmc", "property": "magnetic ground state among collinear orders", "method": {"name": "r²SCAN", "program": "dft", "known_error": "On metals of V to Ni other than oxides and halides in our tests, it told rightly whether a magnet has a net moment or is an antiferromagnet in 82 of 96, made strong magnets' net moments 14% too large on average, and gave moments to 13 of 22 that have no magnetic order. Its competing phases and elements may have used any of our builds. Put on one zero, their energies agreed within 0.13 meV per atom in nine of ten, but about one magnetic run in fifty ended in another state."}, "notes": ["The moments are spins alone, and a site's is that within a sphere whose radius is about 0.4 of its atom's shortest bond.", "r²SCAN puts the magnetic metals Cr, Fe and Co too low in energy beside many of their compounds, so one that has been made can seem unstable, most of all where that element is among its competing phases.", "Plain r²SCAN's moments in the antiferromagnetic metals that we tested were about right where the measured ones are large, but 1 to 2 μB too high where those are about 2 μB or less. Plain r²SCAN also gives moments, small or large, to many metals that have no magnetic order."], "caution": "Some of these results are doubtful; see the notes after them.", "structure": {"cell": {"a": 4.844, "c": 8.255}, "sites": [["Nb", "4f", "1/3", "2/3", 0.0634], ["Cr", "6h", 0.8286, 0.6572, 0.25], ["Mn", "2a", 0, 0, 0]], "relaxed_in": "r²SCAN", "starting_structure": "a calculated one from the Alexandria database"}, "values": {"magnetic_order": "antiferromagnetic", "kind_of_order_is_decided_in_this_method": true, "net_moment_μB_per_formula_unit": 0.0, "site_moments_μB": {"Nb": [0.1, -0.1], "Cr": [1.02, -1.02, 0.9, -0.9, 0.81, -0.81], "Mn": [2.6, -2.6]}, "list_of_orders": [{"order": "the ground state's order (spins opposed in 2/3 of the Cr–Cr pairs at 2.35 Å, 2/3 at 2.48 Å, 1/3 of the Cr–Mn pairs at 2.50 Å and none of the Mn–Mn pairs at 4.10 Å)", "energy_meV_per_magnetic_atom": -8.1}, {"order": "spins opposed in none of the Cr–Cr pairs at 2.35 Å, 2/3 at 2.48 Å, 2/3 of the Cr–Mn pairs at 2.50 Å and none of the Mn–Mn pairs at 4.10 Å (0.2 μB on Cr)", "energy_meV_per_magnetic_atom": -8.0}, {"order": "spins opposed in all of the Mn–Mn pairs at 4.10 Å (0.1 μB on Cr)", "energy_meV_per_magnetic_atom": -7.5}, {"order": "parallel spins (0.1 μB on Cr)", "energy_meV_per_magnetic_atom": 0}]}, "ground_state": {"method": "r²SCAN", "program": "dft", "energy_above_hull_meV_per_atom": 134}, "notes_on_the_results": {"notes": ["By their coarse meshes of k-points, the list's energies can be several meV off.", "Spins are opposed in 2/3 of the Cr–Cr pairs at 2.35 Å and in 2/3 at 2.49 Å. The spins form (110) layers 1.2 Å apart, two up and two down.", "This is the lowest state found from 35 collinear starts. The list's distances and energies, per Cr or Mn atom, are from rougher runs with fewer k-points, on the structure relaxed from parallel spins. With the two compared states relaxed and with the full k-points, this state lies 12.4 meV per Cr or Mn atom below parallel spins. The list leaves out further states, from −7.5 up.", "In its magnetic order, a distortion strains the crystal by up to 1.0% and shifts atoms by up to 0.04 Å, which is averaged out in the structure that is given."]}}